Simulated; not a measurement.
{"formula": "Na3TaF8", "space_group": "C2/c", "property": "electric field gradients and quadrupole couplings", "method": {"name": "r²SCAN", "program": "dft", "known_error": "In our tests on 74 crystals, 83 quadrupole couplings of various elements lay typically 10% from the measured ones, and within 25% four times in five, though small ones can be far off."}, "notes": ["The gradients are for atoms at rest. Vzz is the tensor's principal value of largest size. A coupling is the size of eQVzz/h, for the isotope's tabulated quadrupole moment Q (Stone, IAEA, INDC(NDS)-0833, 2021). A site's number counts its element's sites in the structure's order.", "Spin–orbit coupling is left out, which can move the gradients at and beside Ta. In our tests it moved some heavy elements' by next to nothing, and Bi's in Bi₂Se₃ by over half.", "The remaining notes are on the crystal's structure and ground state.", "The gap of a halide in r²SCAN is typically 25 to 35% too narrow, by our tests."], "caution": "The crystal's structure or ground state is in some doubt; see the notes after the results.", "structure": {"cell": {"a": 11.506, "b": 5.336, "c": 11.084, "beta": 120.81}, "sites": [["Na", "4c", 0.25, 0.25, 0], ["Na", "8f", 0.1352, 0.2421, 0.6008], ["Ta", "4e", 0, 0.3164, 0.25], ["F", "8f", 0.0575, 0.4614, 0.9174], ["F", "8f", 0.062, 0.1276, 0.1387], ["F", "8f", 0.1563, 0.1102, 0.3909], ["F", "8f", 0.1676, 0.487, 0.7858]], "relaxed_in": "r²SCAN", "starting_structure": "a measured one from the Crystallography Open Database"}, "values": {"sites": {"Na1": {"Vzz_1e21_V_per_m2": 1.54, "asymmetry": 0.57, "Vzz_axis": "at 74° to its shortest bond (to F)", "isotope": "23Na", "quadrupole_coupling_size_MHz": 3.88, "highest_NQR_line_MHz": 2.05}, "Na2": {"Vzz_1e21_V_per_m2": -0.28, "asymmetry": 0.73, "Vzz_axis": "at 48° to its shortest bond (to F)", "isotope": "23Na", "quadrupole_coupling_size_MHz": 0.707, "highest_NQR_line_MHz": 0.384}, "Ta": {"Vzz_1e21_V_per_m2": 19.4, "asymmetry": 0.51, "isotope": "181Ta", "quadrupole_coupling_size_MHz": 1486, "highest_NQR_line_MHz": 310}, "F1": {"Vzz_1e21_V_per_m2": 8.5, "asymmetry": 0.53}, "F2": {"Vzz_1e21_V_per_m2": 9.72, "asymmetry": 0.3}, "F3": {"Vzz_1e21_V_per_m2": 9.14, "asymmetry": 0.26}, "F4": {"Vzz_1e21_V_per_m2": 8.99, "asymmetry": 0.21}}}, "ground_state": {"method": "r²SCAN", "program": "dft", "energy_above_hull_meV_per_atom": 0, "magnetic_order": "none"}, "notes_on_the_results": {"notes": ["The remaining notes are on the crystal's structure and ground state.", "Learned potentials relaxed some other structures of this formula and put them higher, and DFT didn't calculate them, so one may still be lower."]}, "run_times": {"this_property": ["r²SCAN single point with electric field gradients (24 atoms, 144 k-points): 9 s on 16 vCPUs (AMD EPYC)."]}}